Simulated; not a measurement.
{"formula": "Ce2I3Br2", "space_group": "C2/m", "property": "electric field gradients and quadrupole couplings", "method": {"name": "r²SCAN+U (U = 1 eV on Ce)", "program": "dft", "known_error": "These runs use the DFT code's usual PAW data, as the ground state did."}, "notes": ["The gradients are for atoms at rest. Vzz is the tensor's principal value of largest size. A coupling is the size of eQVzz/h, for the isotope's tabulated quadrupole moment Q (Stone, IAEA, INDC(NDS)-0833, 2021). A site's number counts its element's sites in the structure's order.", "Spin–orbit coupling is left out, which can move the gradients at and beside Ce and I. In our tests it moved some heavy elements' by next to nothing, and Bi's in Bi₂Se₃ by over half.", "The remaining notes are on the crystal's structure and ground state.", "r²SCAN+U can choose the wrong magnetic order, or give one to a crystal that really has none."], "caution": "Some of these results are doubtful; see the notes after them.", "structure": {"cell": {"a": 14.39, "b": 4.389, "c": 8.735, "beta": 106.98}, "sites": [["Ce", "4i", 0.3189, 0, 0.7943], ["I", "2a", 0, 0, 0], ["I", "4i", 0.1293, 0, 0.4512], ["Br", "4i", 0.319, 0, 0.1632]], "relaxed_in": "r²SCAN+U (U = 1 eV on Ce)", "starting_structure": "a calculated one from the Alexandria database"}, "values": {"sites": {"Ce": {"Vzz_1e21_V_per_m2": null}, "I1": {"Vzz_1e21_V_per_m2": -30.1, "asymmetry": 0.23, "isotope": "127I", "quadrupole_coupling_size_MHz": 501, "highest_NQR_line_MHz": 149}, "I2": {"Vzz_1e21_V_per_m2": -8.98, "asymmetry": 0.94, "isotope": "127I", "quadrupole_coupling_size_MHz": 149, "highest_NQR_line_MHz": 39.9}, "Br": {"Vzz_1e21_V_per_m2": -7.51, "asymmetry": 0.7, "isotope": "79Br", "quadrupole_coupling_size_MHz": 56.1, "highest_NQR_line_MHz": 30.2}}}, "ground_state": {"method": "r²SCAN+U", "program": "dft", "energy_above_hull_meV_per_atom": 14, "magnetic_order": "ferromagnetic", "kind_of_order_is_decided_in_this_method": false}, "notes_on_the_results": {"notes": ["In 10²¹ V/m², Vzz comes out as −4.56 (asymmetry 0.81) at Ce. That isn't given as a value, since the f shell may be partly filled, and this calculation can't be relied on for which of its orbitals are filled.", "By Löwdin's projections in the DFT code, Br's p orbital along the axis of Vzz holds 1.86 electrons, and the two across it 1.78 each on average. These counts move charge from anions to cations, so they compare only between sites with like neighbours, and to about 0.03 electron. In our tests an imbalance of under 0.2 electron followed the gradient poorly.", "At I1 and I2, a coarser mesh of k-points may change the gradient by up to a quarter, or by 0.04 × 10²¹ V/m² where it is small.", "The gradients are those of the magnetic state, whose order, uneven filling of the orbitals or slight distortion can give a site a gradient or an asymmetry that the structure's symmetry forbids. Where it makes a site's atoms differ, the largest is given. Vzz runs from −7.51 to −6.97 at Br and from −8.98 to +8.40 at I2. An NQR line leaves out the hyperfine field of that order, which would split it.", "Where the asymmetry is near 1, Vzz's sign and axis say little.", "The remaining notes are on the crystal's structure and ground state.", "The magnetic order is undecided, since the lowest states are too close to rank with confidence.", "A distortion to a lower symmetry shifts atoms by up to 0.06 Å, which is averaged out in the structure that is given.", "The electrons with a U may settle in several states, and this is the lowest that a search found in this cell.", "We don't give the ground state's band gap and the band gap with spin–orbit coupling, which are in doubt."]}, "run_times": {"this_property": ["r²SCAN+U single point with electric field gradients (28 atoms, 120 k-points, spin-polarised): 13 min on 16 vCPUs (Intel Xeon).", "r²SCAN+U single point with electric field gradients on a coarser k-mesh as a check (28 atoms, 60 k-points, spin-polarised): 10 min on 16 vCPUs (Intel Xeon).", "r²SCAN+U single point (28 atoms, 96 k-points, spin-polarised): 27 min on 32 vCPUs (Intel Xeon).", "Together these used 21 vCPU-hours."]}}